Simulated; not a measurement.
{"formula": "Y5Te6", "space_group": "C2/m", "property": "plasma frequency and Fermi velocity", "method": {"name": "r²SCAN+rVV10", "program": "The DFT code and BoltzTraP2 26.3.1", "known_error": "In our tests on 28 metals, its plasma frequencies missed the measured ones by 13% in the median and were mostly too high, most of all in the magnets Fe and FeSn, at 1.7 and 2.6 times the measured."}, "notes": ["BoltzTraP2 interpolated the bands from 464 irreducible k-points. The sums over the Fermi surface are at 300 K, without spin–orbit coupling. The plasma frequency is Drude's, unscreened. All electrons are taken to have one mean free path λ, which isn't calculated. Correlations that make electrons heavier are left out."], "values": {"plasma_frequency_eV": 3.72, "rms_fermi_velocity_1e5_m_per_s": 6.11, "resistivity_times_mean_free_path_1e-16_ohm_m2": 22.7, "lowest_plasma_frequency_eV": 3.44, "highest_plasma_frequency_eV": 4.03, "resistivity_times_mean_free_path_along_best_axis_1e-16_ohm_m2": 19.8, "resistivity_times_mean_free_path_along_worst_axis_1e-16_ohm_m2": 26.3}, "structure": {"cell": {"a": 7.476, "b": 12.916, "c": 7.481, "beta": 109.54}, "sites": [["Y", "2a", 0, 0, 0], ["Y", "4g", 0, 0.3312, 0], ["Y", "4h", 0, 0.1643, 0.5], ["Te", "4i", 0.2582, 0, 0.7452], ["Te", "8j", 0.2423, 0.338, 0.7432]], "relaxed_in": "r²SCAN+rVV10", "starting_structure": "a calculated one from the Alexandria database"}, "ground_state": {"method": "r²SCAN+rVV10", "program": "dft", "energy_above_hull_meV_per_atom": 0, "magnetic_order": "none"}, "notes_on_the_results": {"notes": ["The plasma frequency is 4.03 eV at 17° from the normal to the ab plane, 3.66 along b and 3.44 at 17° from a, with a root mean square of 3.72. On their own k-mesh, these sums have 0.44 states per eV and atom at the Fermi level.", "The resistivity times λ is 19.8 × 10⁻¹⁶ Ω m² at 14° from the normal to the ab plane, 22.9 along b and 26.3 at 14° from a, with a harmonic mean of 22.7."]}, "run_times": {"this_property": ["r²SCAN+rVV10 single point with band energies, 5 runs (11 atoms, 135 k-points): from 15 s (bands at 77 k-points) to 29 s (bands at 464 k-points) on 16 vCPUs (AMD EPYC), summing to 1.9 min.", "BoltzTraP2, band interpolation and Boltzmann transport, 3 runs (11 atoms, 5 bands): from 5 s (77 irreducible k-points) to 5 s (464 irreducible k-points) on 4 vCPUs (AMD EPYC), summing to 15 s.", "Together these used 31 vCPU-minutes."]}}